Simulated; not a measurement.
{"formula": "La2MgZnTe5", "space_group": "Cmc2_1", "property": "point defect", "of": {"defect": "Li on Zn's site"}, "method": {"name": "HSE06 supercell at one k-point, with the atoms held where r²SCAN+rVV10 left them after a search in PBEsol, and corrected for its size", "program": "VASP 6.6.1, with our DFT code for the band gap and the permittivities, and pydefect 0.10.1 for the correction"}, "notes": ["Charges from +1 to −1 were calculated, in a supercell of 54 atoms whose images lie 11.5 Å apart. There, at one mean-value k-point, away from Γ, VASP relaxed eight defect structures with PBEsol, and then, with r²SCAN+rVV10, the best at each charge that the defect held. A relaxation stops, often at its first step in the second functional, once it is predicted to gain under 4 meV more in the first or 8 meV in the second, and that gain is counted. One that runs out of steps may have up to 50 meV left. The size correction (after Kumagai and Oba) uses a static permittivity of 19 to 20 by axis.", "Only the nearest neighbours are listed, so longer bonds may be left out.", "A shallow level's depth isn't the hybrid's own, since the model takes its mass and permittivity from the study in r²SCAN.", "The remaining notes are on the crystal's structure and ground state.", "Without spin–orbit coupling, a narrow gap in r²SCAN+rVV10 of a compound of Sb, Te, Hg or Tl can be too wide as well as too narrow.", "With spin–orbit coupling a gap in r²SCAN+rVV10 is usually too narrow, so it needn't be nearer the real one than the gap without."], "caution": "Some of these results are doubtful; see the notes after them.", "values": {"host_band_gap_eV": 1.37, "stable_charges": [0, -1], "transition_levels": [{"charges": "0/-1", "above_valence_band_eV": 0.02, "below_conduction_band_eV": 1.36, "kind": "shallow acceptor"}]}, "structure": {"cell": {"a": 4.366, "b": 19.011, "c": 12.95}, "sites": [["La", "4a", 0, 0.1132, 0], ["La", "4a", 0, 0.1307, 0.3839], ["Mg", "4a", 0, 0.2025, 0.6738], ["Zn", "4a", 0, 0.4367, 0.2318], ["Te", "4a", 0, 0.0468, 0.6246], ["Te", "4a", 0, 0.2861, 0.0231], ["Te", "4a", 0, 0.3103, 0.3335], ["Te", "4a", 0, 0.3544, 0.688], ["Te", "4a", 0, 0.4977, 0.9078]], "relaxed_in": "r²SCAN+rVV10", "starting_structure": "a calculated one from the Alexandria database"}, "ground_state": {"method": "r²SCAN+rVV10", "program": "our DFT code", "energy_above_hull_meV_per_atom": 21, "magnetic_order": "none"}, "notes_on_the_results": {"notes": ["VASP then ran HSE06 on two of the defect's structures and on the perfect cell, with the atoms held. Those are the states that were stable in r²SCAN or might become so, and the hybrid hasn't tested any other charge. The valence-band top is the perfect cell's highest level, moved by r²SCAN's step from its k-point to the true top, and the gap of 1.4 eV is HSE06's by our DFT code. These values leave out spin–orbit coupling, which narrows the ground state's gap by 0.20 eV.", "As the Fermi level rises through the gap, the defect's charge goes from 0 to −1. (0/−1) is shallow: no deeper state of its hole was found, and a hydrogen-like model with a calculated band mass of 0.53 free-electron masses binds it by roughly 0.019 eV. No positive state was found to be stable in the gap.", "Counting from the valence-band top, the study from r²SCAN+rVV10's energies, in the same gap, has (0/−1) shallow, about 0.019 eV from the valence-band top by a hydrogen-like model.", "At a charge of −1, it has 4 Te at 2.64 to 2.75 Å, where Zn had 4 Te at 2.60 to 2.74 Å.", "In HSE06 some of the charge is in a band at a charge of 0, so that state is left out.", "Much of the conduction-band bottom lies on La, whose 4f levels r²SCAN+rVV10 misplaces, so the defect's levels are less sure than usual.", "These further numbers aren't settled. A state at a charge of 0 isn't counted, since some of the charge is in a band. If it is counted, then by HSE06's own states, at 0 and −1, (0/−1) lies 0.03 eV above the valence-band top. The energy of so spread a hole depends on the cell. At its one k-point, the perfect crystal's highest filled level lies 0.17 eV below the valence-band top, and the hole gains up to 0.08 eV by exchange with itself."], "on_the_method": {"known_error": "Only two deep acceptors' levels were checked, which were 0.06 and 0.13 eV deeper than measured."}}, "run_times": {"this_property": ["Our DFT code, r²SCAN single point, 2 runs (18 atoms): 21 s (20 k-points) and 51 s (80 k-points) on 4 vCPUs (AMD EPYC).", "Our DFT code, r²SCAN single point with band energies (18 atoms, 20 k-points, bands at 48 k-points): 22 s on 16 vCPUs (AMD EPYC).", "Our DFT code, r²SCAN single point with band energies, 2 runs (18 atoms): 28 s (60 k-points, bands at 4 k-points) and 34 s (20 k-points, bands at 16 k-points) on 4 vCPUs (AMD EPYC).", "Our DFT code, HSE06 single point with band energies (18 atoms, 48 k-points, bands at 1 k-point): 13 min on 32 vCPUs (AMD EPYC).", "Our DFT code, r²SCAN DFPT Γ-point phonons, permittivity and Born charges with their ground state (18 atoms, 81 k-points, further k-points of its own for the field's response): 5.0 min on 16 vCPUs (AMD EPYC).", "pydefect, finite-size charge corrections, 8 runs: 2 to 3 s each on 4 vCPUs, summing to 17 s.", "Its runs, timed or not, include those on the perfect crystal, and the semilocal search for the defect's structures."]}}